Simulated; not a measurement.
{"material": "amorphous Ta₅₉Hf₂₉Al₁₂ oxide", "family": "amorphous high-κ oxides", "design": {"base": "Ta", "second": "Al", "second_percent": 12, "third": "Hf", "third_percent": 29, "fourth": null, "fourth_percent": 0, "nitrogen": 0}, "nominal_atomic_percent": {"Al": 3.71, "Hf": 8.96, "O": 69.09, "Ta": 18.24}, "method": "One cell of this glass, which learned potentials quenched from the melt and DFT then relaxed. One cell's values scatter about the glass's. Springs kept the hot anions from pairing. So fast a quench leaves more disorder than a real glass has, and the composition may really crystallise or unmix. VASP then calculated the cells in r²SCAN+rVV10 at one k-point, without spin. A cell counts as relaxed if no force is over 0.15 eV/Å. A learned potential proposes how the ions follow a strain or a field, and directions in which it slides are pinned. That can leave one cell's modulus a fifth too high. The moduli are Voigt's averages, an upper bound. Neighbours are counted within 1.32 times the cation's usual distance to its three nearest anions, and their means are over the cations. The mean bond length averages each kind of bond's median. The formation energy is from the elements' crystals and molecules, whose runs had their own cutoff and k-meshes, with no correction. The electrons' responses are plain r²SCAN's. The spectrum is of independent electrons on a finer mesh, with the empty bands raised by HSE06's shift. Tauc's line is fitted where α is 30,000 to 200,000 per cm, and no gap is given where it ends well below the cells' lowest transitions. The index is at 633 nm, from ε∞ in a finite field, with that spectrum's dispersion.", "check_against_measurements": {"summary": "Against measurements on dense films and bulk glasses of oxides and oxynitrides, this method's mean error, and its root-mean-square error in a change, were: density 1% low and 5% (45 cases); Young's modulus 18% low and 21% (29 cases); index 1% high and 3% (34 cases); dielectric constant κ 3% low and 37% (76 cases); Tauc gap 13% low and 23% (31 cases, and 1 with no value). Over amorphous materials of all sorts, they were 1% high and 2% for 50 bond lengths, and 1% high and 13% for 53 coordination numbers. No formation energy or thermal conductivity was compared.", "properties": {"density": {"bar": "met", "least_change_taken_as_resolved": "12%"}, "Young's modulus": {"bar": "missed, with an error in a change of 21% (23% among films), against a bar of 11% and 64% for predicting no change", "least_change_taken_as_resolved": "26%"}, "refractive index": {"bar": "missed, with an error in a change of 4.1% among films, against a bar of 3.5% and 19% for predicting no change", "least_change_taken_as_resolved": "7%"}, "dielectric constant κ": {"bar": "missed, with an error in a change of 37% (45% among films), against a bar of 15% and 90% for predicting no change", "least_change_taken_as_resolved": "57%"}, "Tauc gap": {"bar": "missed, with an error in a change of 23%, against a bar of 9% and 39% for predicting no change", "least_change_taken_as_resolved": "26%"}, "mean bond length": {"bar": "missed, with an error in a change of 2.7% among films, against a bar of 2% and 22% for predicting no change", "least_change_taken_as_resolved": "4%"}, "mean coordination number": {"bar": "missed, with an error in a change of 13% (15% among films), against a bar of 10% and 69% for predicting no change", "least_change_taken_as_resolved": "17%"}}}, "atoms_in_the_cell": {"Al": 4, "Hf": 9, "O": 69, "Ta": 18}, "density_g_per_cm3": 7.956, "youngs_modulus_gpa": 116.742, "mean_coordination": 5.903, "mean_bond_length_angstrom": 2.006, "formation_energy_ev_per_atom": -3.233, "static_dielectric_constant": 16.386, "refractive_index": 2.079, "tauc_gap_ev": 4.808, "bulk_modulus_gpa": 100.211, "shear_modulus_gpa": 44.7, "electronic_dielectric_constant": 4.168, "hse06_gap_between_levels_at_gamma_ev": 4.622, "failures": [], "structure_from_the_learned_potential": {"cubic_cell_side_angstrom": 10.888, "positions_angstrom": {"Al": [[7.95, 5.295, 6.036], [2.156, 3.186, 5.689], [3.151, 4.536, 3.259], [10.696, 8.836, 5.93]], "Hf": [[0.777, 2.58, 2.635], [10.699, 5.567, 4.123], [10.735, 10.391, 0.226], [8.064, 1.288, 0.907], [6.893, 2.208, 6.989], [4.787, 6.488, 1.968], [1.6, 8.458, 3.467], [5.676, 0.419, 9.575], [4.458, 1.758, 4.207]], "O": [[2.075, 10.439, 3.782], [3.939, 5.984, 3.985], [0.766, 7.387, 5.266], [4.195, 7.267, 0.171], [0.503, 3.644, 0.922], [7.61, 4.239, 10.238], [3.337, 9.723, 1.217], [0.567, 8.08, 7.583], [0.953, 2.319, 4.737], [10.413, 9.398, 4.196], [2.654, 3.295, 7.356], [2.454, 3.648, 10.024], [9.755, 8.579, 10.632], [3.263, 9.85, 7.488], [10.711, 2.202, 6.893], [8.35, 3.46, 6.053], [8.541, 7.782, 1.621], [5.323, 8.355, 6.642], [8.277, 3.146, 1.635], [10.413, 10.475, 8.815], [9.199, 6.102, 5.202], [8.659, 0.843, 5.244], [1.548, 1.077, 8.707], [4.796, 10.518, 4.605], [7.826, 8.53, 8.837], [0.766, 8.862, 1.459], [6.614, 5.563, 1.965], [5.195, 9.324, 9.49], [6.361, 3.898, 7.875], [3.416, 6.62, 6.748], [10.101, 1.34, 3.328], [1.251, 6.598, 0.197], [5.43, 8.007, 3.545], [7.732, 10.503, 10.25], [4.839, 1.799, 8.318], [3.746, 1.063, 10.484], [7.295, 0.553, 2.687], [6.397, 1.659, 10.883], [8.202, 5.847, 7.718], [7.196, 6.742, 10.518], [2.849, 2.193, 2.605], [3.974, 4.766, 1.762], [9.917, 3.721, 3.894], [7.516, 9.459, 4.078], [9.847, 5.695, 10.779], [3.566, 3.552, 4.659], [1.201, 0.824, 1.266], [6.015, 2.159, 5.27], [3.172, 1.303, 5.686], [1.605, 9.742, 10.2], [8.631, 1.44, 8.179], [2.852, 7.499, 2.22], [6.332, 5.954, 5.542], [1.427, 4.482, 3.185], [1.085, 10.141, 6.323], [3.156, 8.434, 4.919], [10.588, 3.535, 9.229], [1.217, 5.593, 8.537], [2.676, 7.998, 9.035], [9.858, 1.337, 10.656], [6.326, 9.182, 1.296], [9.522, 5.576, 2.261], [5.314, 6.438, 8.69], [0.295, 7.048, 2.866], [1.176, 4.876, 5.8], [6.704, 0.127, 7.733], [4.806, 0.653, 2.397], [9.306, 10.463, 1.689], [9.178, 9.402, 6.634]], "Ta": [[6.927, 5.387, 8.916], [0.724, 4.727, 10.33], [4.51, 8.063, 8.315], [6.007, 9.921, 3.041], [7.72, 8.517, 0.016], [8.115, 4.911, 1.114], [10.294, 7.167, 1.17], [9.857, 2.346, 5.168], [3.027, 2.331, 8.849], [10.424, 1.758, 8.709], [4.906, 7.089, 5.19], [2.964, 10.291, 5.45], [9.034, 10.587, 3.648], [1.518, 9.612, 8.273], [3.133, 0.673, 1.33], [2.539, 8.12, 0.339], [1.576, 6.36, 6.924], [8.41, 10.12, 8.143]]}}, "structure_relaxed_by_dft": {"cubic_cell_side_angstrom": 10.824, "positions_angstrom": {"Al": [[7.934, 5.268, 6.021], [2.158, 3.124, 5.672], [3.14, 4.497, 3.212], [10.622, 8.734, 5.882]], "Hf": [[0.74, 2.57, 2.618], [10.653, 5.537, 4.084], [10.657, 10.331, 0.216], [8.024, 1.308, 0.934], [6.839, 2.168, 6.952], [4.756, 6.466, 1.938], [1.606, 8.442, 3.436], [5.638, 0.411, 9.537], [4.449, 1.783, 4.165]], "O": [[2.097, 10.427, 3.735], [3.918, 5.942, 3.952], [0.809, 7.329, 5.226], [4.18, 7.224, 0.125], [0.444, 3.623, 0.917], [7.572, 4.157, 10.2], [3.325, 9.659, 1.223], [0.529, 7.993, 7.533], [0.95, 2.283, 4.699], [10.382, 9.322, 4.155], [2.654, 3.31, 7.334], [2.444, 3.659, 10.008], [9.693, 8.523, 10.546], [3.242, 9.805, 7.455], [10.676, 2.248, 6.851], [8.311, 3.445, 6.01], [8.477, 7.779, 1.633], [5.307, 8.321, 6.6], [8.212, 3.142, 1.688], [10.347, 10.403, 8.741], [9.182, 6.097, 5.201], [8.629, 0.804, 5.251], [1.532, 1.104, 8.665], [4.785, 10.483, 4.607], [7.735, 8.437, 8.779], [0.752, 8.824, 1.435], [6.57, 5.531, 2.038], [5.156, 9.258, 9.451], [6.335, 3.886, 7.804], [3.424, 6.583, 6.707], [10.004, 1.326, 3.292], [1.232, 6.559, 0.191], [5.387, 7.971, 3.499], [7.688, 10.437, 10.161], [4.841, 1.806, 8.267], [3.716, 1.036, 10.408], [7.249, 0.554, 2.714], [6.345, 1.644, 0.037], [8.233, 5.787, 7.704], [7.159, 6.653, 10.515], [2.834, 2.22, 2.577], [3.961, 4.737, 1.714], [9.877, 3.689, 3.828], [7.464, 9.367, 4.076], [9.765, 5.678, 10.704], [3.556, 3.545, 4.636], [1.171, 0.824, 1.258], [6.018, 2.156, 5.208], [3.152, 1.331, 5.673], [1.604, 9.695, 10.136], [8.568, 1.412, 8.103], [2.825, 7.438, 2.188], [6.32, 5.913, 5.521], [1.422, 4.47, 3.146], [1.068, 10.057, 6.269], [3.151, 8.404, 4.875], [10.455, 3.542, 9.17], [1.215, 5.544, 8.493], [2.628, 7.929, 8.96], [9.78, 1.339, 10.581], [6.265, 9.153, 1.269], [9.471, 5.562, 2.25], [5.311, 6.378, 8.64], [0.315, 7.024, 2.847], [1.171, 4.815, 5.756], [6.629, 0.095, 7.664], [4.779, 0.661, 2.384], [9.233, 10.389, 1.669], [9.105, 9.29, 6.575]], "Ta": [[6.927, 5.331, 8.876], [0.695, 4.706, 10.259], [4.485, 7.988, 8.264], [5.958, 9.871, 3.037], [7.652, 8.472, 0.015], [8.043, 4.903, 1.123], [10.231, 7.139, 1.16], [9.792, 2.34, 5.139], [3.026, 2.344, 8.829], [10.363, 1.76, 8.648], [4.888, 7.041, 5.159], [2.964, 10.254, 5.437], [8.967, 10.496, 3.641], [1.483, 9.529, 8.213], [3.097, 0.678, 1.337], [2.521, 8.075, 0.318], [1.576, 6.298, 6.87], [8.334, 10.035, 8.074]]}}, "run_times": ["melt and quench on the learned potential PET-MAD-S 1.6 (with VASP's single points, to correct its pressure), 6 runs (100 to 101 atoms): 3,345 to 10,514 s each on 4 vCPUs (AMD EPYC, Intel Xeon).", "r²SCAN+rVV10 relaxation in VASP, 6 runs (100 to 101 atoms): 469 to 3,301 s each on 16 vCPUs (AMD EPYC, Intel Xeon).", "r²SCAN response to a field in VASP, 4 runs (100 to 101 atoms): 1,968 to 2,494 s each on 16 vCPUs (AMD EPYC).", "r²SCAN+rVV10 force constants in VASP, 4 runs (100 to 101 atoms): 452 to 869 s each on 16 vCPUs (AMD EPYC, Intel Xeon).", "r²SCAN+rVV10 elastic constants in VASP, 6 runs (100 to 101 atoms): 797 to 1,522 s each on 16 vCPUs (AMD EPYC, Intel Xeon).", "HSE06 levels in VASP, 4 runs (100 to 101 atoms): 258 to 340 s each on 16 vCPUs (AMD EPYC, Intel Xeon).", "r²SCAN optical spectrum in VASP, 4 runs (100 to 101 atoms): 563 to 813 s each on 16 vCPUs (AMD EPYC, Intel Xeon)."]}